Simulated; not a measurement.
{"what": "the O 1s and Al 2p XPS lines at a defect", "defect": "interstitial H", "place": "1.2 Å into the amorphous Al₂O₃ from interface 1, the Si face, (0001), of 4H-SiC under Al₂O₃", "stack": "Al₂O₃ on 4H-SiC(0001)", "series": ["XPS lines: interstitial H in a stack of Al₂O₃ on 4H-SiC(0001), by its depth at interface 1, the Si face, (0001), of 4H-SiC under Al₂O₃"], "model": "The clean cell has 285 atoms and is 11.1 × 11.1 Å in the plane. It repeats 12 Å of 4H-SiC and 12 Å of amorphous Al₂O₃, with no vacuum. The cell is a periodic stack of 12 Å of 4H-SiC(0001), at its own r²SCAN lattice in the plane, and 12 Å of amorphous Al₂O₃, of about 3.1 g/cm³. The channel's two faces have 13 Si–O, 7 C–Al, 6 C–O, 2 C–H and 2 Si–H bonds. The film has just enough oxygen to close every shell. The learned potentials NEP89 and PET-MAD melted the film and cooled it over about 90 ps, with restraints that kept the faces' chosen bonds, the layers and a small dipole, and kept it from crystallising. It was chosen from several such quenches for a clean gap and a weak field in the channel, in r²SCAN. r²SCAN made and undid 12 defects in it, to let it settle, and relaxed its atoms and its period. A real interface has many local structures, and this is only one model. The disorder of so small a cell leaves a built-in field of about 0.9 V/nm in the film, in HSE06, which shifts its levels with depth.", "method": "XPS binding energies by ΔSCF in VASP 6.6.1, with plane waves to 420 eV and PAW potentials, in the screened hybrid HSE06, the meta-GGA r²SCAN and the GGA PBEsol, each self-consistent. A binding energy is the total energy with one core electron taken from one atom, less the ground state's, with the atoms held. The valence electrons relax about the hole. The hole is spherical and has no spin, and the other core electrons are frozen, so there are no multiplets, spin–orbit splittings, satellites or widths. The structures were relaxed beforehand in our DFT code's HSE06. The runs have the one k-point (¼, ¼, ¼). The electron leaves the cell, and the hole's periodic images are removed by this study's own solution of Komsa and Pasquarello's model, with the layers' calculated optical permittivities. That leaves a lone hole at its nearest interface, with the thick layer on each side going on for ever, and with any layer of under 8.5 Å between them as it is. No layer has free carriers. The defect has the lowest form that a search found near its site, from starts that were built by rule or proposed by learned potentials. It's named as it was built, and its bonds show what it became. Only a few of the added and near atoms have a hole. Most near ones were picked for a bond to an added atom or for the largest change of their potential in our DFT code, so they aren't typical. Each charge has the spin that a search for lower electronic states found in our DFT code, and keeps it with the hole. Of the charges that stayed at the defect, those given are up to three that HSE06 has lowest as the Fermi level crosses the gap of 4H-SiC, with the one at its top, and the neutral one of a bare O vacancy. None under −4 was tried, and those over +4 only for some impurities and added protons. The defect's own images are removed by that model too, with static permittivities, and its cell is lined up with the clean stack at the far atoms. The PAW files are Al_GW, C, H, O and Si_GW. VASP's warning from BRMIX comes once, as a charged cell's run starts from neutral atoms' densities, and is harmless there. Where mixing didn't settle, a run went on by direct minimisation, and any error from FEXCP is that first try's.", "known_errors": "Against measurements, this study's HSE06 values (r²SCAN's at metals) were off on average by 0.32 eV (28.4%) in 55 shifts of atoms at interfaces or defects (with the right sign in 50 of the 51 of 0.3 eV or more), 0.33 eV (12.1%) in 16 shifts between layers (with the right sign in 16 of the 16 of 0.3 eV or more) and 0.42 eV (42% of a typical shift of 1 eV) in 38 lines counted from another element's or from a metal's Fermi level. Our marks are 25% with nine right signs in ten for each of the first two groups, and 0.5 eV for the third. By those, the first misses. Without GeO₂'s values, whose miss led us to change Ge's PAW file, the first group was 0.29 eV (26.6%) off, and the first misses. 49 more measured values have no calculated one. A measured peak's assignment to a bonding is itself often inferred, and some were measured on another shell, as Ga's and Ge's 3d. Of the shifts in the first two groups, O's 12 were 0.50 eV (32.1%) off. As a test of the frozen core, HSE06's shifts between gas molecules were set against all-electron ΔSCF in PySCF: O 1s was, on average over 15 shifts, 0.02 eV (1%) off; Al 2p was, on average over 2 shifts, 0.15 eV (12%) off. In r²SCAN, a cell of twice the area moved six shifts in three clean stacks by up to 0.04 eV (4% of a shift of 1 eV), and a 4 × 4 mesh of k-points by up to 0.01. A shift between two layers includes this model's interface dipole. Its error can only be judged from the band offsets, which have the functional's own error too. In our DFT code's HSE06 its barrier for holes from 4H-SiC into amorphous Al₂O₃, at its (0001) face, is 0.25 eV (14%) under one laboratory's measurement. Over this study's defects the size checks average 0.02, 0.03 and 0.07 eV at charges 0, ±1 and ±2 (about 9, 3 and 6% of the initial-state changes), though far-reaching forms have none. At ±3 and ±4, where few have one, the correction for the defect's images averages 0.4 eV (25%). No higher charge has one, so those are the least sure. ", "notes": ["With the defect in charge −1, Al197 lies 1.6 Å from its own site in the clean stack; 4 bonds beyond the defect's own atoms have formed or broken, so the changes include a rearrangement of the stack."], "conventions": "A shift is positive where the binding energy is higher, and counts from a layer's mean line in the clean stack: O 1s and Al 2p from that of the amorphous Al₂O₃. A mean line is that of the layer's regular inner atoms, with their mean initial state and the mean screening of up to three of them. A shift's initial-state part is that of the core's Kohn–Sham level in the ground state, and its final-state part is the rest, which comes from how the hole is screened. Each binding energy is calculated as a difference from the same line in a gas, and put on an absolute scale by the measured O 1s at 539.9 eV in H₂O (as given in Huang, J. Chem. Theory Comput., 20, 7990, 2024) and Al 2p at 79.33 eV in Al(C₅H₇O₂)₃ (as given in Schaaf, Lawrence Berkeley Laboratory preprint LBL-4176, 1975, on an old scale that is probably about 0.2 eV low). A shift uses no measured value. The valence edge of 4H-SiC is its bulk's, at the layer's middle in the clean stack, in each functional's own bands, and a crystal's includes spin–orbit coupling. Its distance from this cell's last filled level is our DFT code's, with r²SCAN's for PBEsol. A measurement from the Fermi level is higher by that level's height over the edge. An IAO charge is an atom's charge in our DFT code's intrinsic atomic orbitals, in HSE06, without the hole. Atoms keep their numbers in the clean stack. A depth counts from the plane that divides two layers, which an interface's own atoms can lie on either side of. Interface 1 is the Si face, (0001), of 4H-SiC under Al₂O₃. Interface 2 is the C face, (000-1), of 4H-SiC under Al₂O₃. Added atoms follow the last. A change is an atom's binding energy with the defect, less its own in the clean stack. Places in Å count from the defect's centre, with z across the layers. A size check is what a cell of twice the area, relaxed again, would add to a line's initial-state part, going by the potential at that atom in our DFT code's HSE06. The values don't include it.", "mean_lines_of_the_clean_stack": [{"line": "Al 2p", "layer": "amorphous Al₂O₃", "inner_atoms": 27, "of_which_a_hole_counts_in_the_mean": 3, "shift_eV": "the zero", "Al 2p binding energy from the valence edge of 4H-SiC, eV": {"HSE06": 74.03, "r²SCAN": 74.46, "PBEsol": 74.61}, "standard_deviation_of_their_initial_state_shifts_in_PBEsol_eV": 0.41, "slope_of_the_layer's_initial_state_shifts_along_z_in_PBEsol_eV_per_nm": 0.51, "part of the line that is screening by the other layers, in the continuum model, eV": -0.1}, {"line": "O 1s", "layer": "amorphous Al₂O₃", "inner_atoms": 37, "of_which_a_hole_counts_in_the_mean": 3, "shift_eV": "the zero", "O 1s binding energy from the valence edge of 4H-SiC, eV": {"HSE06": 530.47, "r²SCAN": 530.97, "PBEsol": 531.19}, "standard_deviation_of_their_initial_state_shifts_in_PBEsol_eV": 0.49, "slope_of_the_layer's_initial_state_shifts_along_z_in_PBEsol_eV_per_nm": 0.51, "part of the line that is screening by the other layers, in the continuum model, eV": -0.11}], "the_same_atoms_in_the_clean_stack": [{"atom": "O162", "place": "0.8 Å into the amorphous Al₂O₃ from interface 1", "bonds_angstrom": {"Si147": 1.603, "Al175": 1.761}, "bond_angles_degrees": [127], "iao_charge": -0.92, "O 1s shift, eV": {"HSE06": -1.93, "r²SCAN": -1.89, "PBEsol": -1.85}, "parts_of_PBEsol's_shift_eV": {"initial_state": -1.48, "final_state": -0.37}}, {"atom": "Al197", "place": "1.7 Å into the amorphous Al₂O₃ from interface 1", "bonds_angstrom": {"O156": 1.837, "O159": 1.86, "O211": 1.928, "O152": 1.945, "O238": 2.019}, "iao_charge": 1.3, "Al 2p shift, eV": {"HSE06": 0.13, "r²SCAN": 0.15, "PBEsol": 0.1}, "parts_of_PBEsol's_shift_eV": {"initial_state": 0.32, "final_state": -0.22}}, {"atom": "O238", "place": "2.8 Å into the amorphous Al₂O₃ from interface 1", "bonds_angstrom": {"Al273": 1.886, "Al281": 1.904, "Al221": 2.018, "Al197": 2.019}, "iao_charge": -0.85, "O 1s shift, eV": {"HSE06": -0.19, "r²SCAN": -0.18, "PBEsol": -0.15}, "parts_of_PBEsol's_shift_eV": {"initial_state": 0.19, "final_state": -0.34}}], "with_the_defect": [{"charge": "+1", "net_spin_moment_mu_B": 0, "Fermi levels at which our DFT code's HSE06 has it lowest of the charges that stayed at the defect, in eV over the valence edge of 4H-SiC where that layer comes nearest, in a gap of 3.13 eV": [0.0, 2.54], "place": "1.2 Å into the amorphous Al₂O₃ from interface 1", "new_bonds_angstrom": {"O162–H286": 0.97, "O166–Al263": 1.82}, "broken_bonds_angstrom": {"Al263–O283": 3.37}, "atoms_with_a_hole": [{"atom": "O162", "which": "bonded to the added H", "place": "0.8 Å into the amorphous Al₂O₃ from interface 1", "bonds_angstrom": {"H286": 0.971, "Si147": 1.73, "Al175": 1.928}, "bond_angles_degrees": [111, 112, 123], "iao_charge": -0.73, "O 1s shift, eV": {"HSE06": 1.81, "r²SCAN": 1.82, "PBEsol": 1.65}, "parts_of_PBEsol's_shift_eV": {"initial_state": 1.56, "final_state": 0.09}, "change_eV": {"HSE06": 3.74, "r²SCAN": 3.7, "PBEsol": 3.5}, "parts_of_PBEsol's_change_eV": {"initial_state": 3.05, "final_state": 0.45}}, {"atom": "Al197", "which": "3.0 Å from the defect's centre", "place": "1.7 Å into the amorphous Al₂O₃ from interface 1", "bonds_angstrom": {"O156": 1.843, "O159": 1.867, "O211": 1.922, "O152": 1.934, "O238": 1.983}, "iao_charge": 1.28, "Al 2p shift, eV": {"HSE06": 0.33, "r²SCAN": 0.34, "PBEsol": 0.27}, "parts_of_PBEsol's_shift_eV": {"initial_state": 0.5, "final_state": -0.23}, "change_eV": {"HSE06": 0.19, "r²SCAN": 0.19, "PBEsol": 0.18}, "parts_of_PBEsol's_change_eV": {"initial_state": 0.19, "final_state": -0.01}}, {"atom": "O238", "which": "4.5 Å from the defect's centre", "place": "2.8 Å into the amorphous Al₂O₃ from interface 1", "bonds_angstrom": {"Al273": 1.879, "Al281": 1.931, "Al197": 1.983, "Al221": 2.023}, "iao_charge": -0.85, "O 1s shift, eV": {"HSE06": 0.09, "r²SCAN": 0.1, "PBEsol": 0.11}, "parts_of_PBEsol's_shift_eV": {"initial_state": 0.45, "final_state": -0.34}, "change_eV": {"HSE06": 0.29, "r²SCAN": 0.28, "PBEsol": 0.26}, "parts_of_PBEsol's_change_eV": {"initial_state": 0.26, "final_state": 0.0}}], "near_atoms_angstrom": {"H286": [0.0, 0.0, 0.0], "O162": [0.1, -0.89, -0.38], "Si147": [0.06, -0.85, -2.11], "O156": [-1.04, 2.02, -0.38], "Al175": [1.4, -1.91, 0.62], "O205": [1.87, -0.38, 1.61], "O165": [2.25, 1.42, -0.43], "O211": [-1.62, 1.1, 2.12], "C132": [-1.24, 0.36, -2.64], "Si141": [-0.84, 2.08, -2.02], "Al197": [-2.58, 1.52, 0.51], "O159": [-3.04, -0.06, -0.37], "C135": [1.77, -0.35, -2.66], "O164": [2.93, -1.4, -0.36], "Si150": [2.19, 1.37, -2.07], "O285": [0.72, 2.82, 1.63], "Al243": [-0.14, 1.9, 2.81], "O238": [-4.08, 0.84, 1.61]}, "PBEsol's initial-state changes of the near atoms' lines, with no hole, eV": {"O162 1s": 3.05, "Si147 2p": 1.13, "O156 1s": 0.43, "Al175 2p": 0.83, "O205 1s": 0.6, "O165 1s": 0.41, "O211 1s": 0.13, "C132 1s": 0.42, "Si141 2p": 0.33, "Al197 2p": 0.19, "O159 1s": 0.26, "C135 1s": 0.51, "O164 1s": 0.48, "Si150 2p": 0.37, "O285 1s": 0.33, "Al243 2p": 0.21}}, {"charge": "−1", "net_spin_moment_mu_B": 0, "Fermi levels at which our DFT code's HSE06 has it lowest of the charges that stayed at the defect, in eV over the valence edge of 4H-SiC where that layer comes nearest, in a gap of 3.13 eV": [2.55, 3.13], "place": "2.8 Å into the amorphous Al₂O₃ from interface 1", "new_bonds_angstrom": {"O162–Al197": 1.96, "Al197–H286": 1.76, "Al281–H286": 1.78}, "broken_bonds_angstrom": {"O152–Al197": 3.76, "O159–Al221": 2.61, "Al197–O238": 3.06}, "atoms_with_a_hole": [{"atom": "O162", "which": "2.7 Å from the defect's centre", "place": "0.8 Å into the amorphous Al₂O₃ from interface 1", "bonds_angstrom": {"Si147": 1.695, "Al175": 1.898, "Al197": 1.958}, "bond_angles_degrees": [116, 117, 127], "iao_charge": -0.85, "O 1s shift, eV": {"HSE06": -0.63, "r²SCAN": -0.6, "PBEsol": -0.6}, "parts_of_PBEsol's_shift_eV": {"initial_state": -0.11, "final_state": -0.49}, "change_eV": {"HSE06": 1.29, "r²SCAN": 1.28, "PBEsol": 1.25}, "parts_of_PBEsol's_change_eV": {"initial_state": 1.37, "final_state": -0.12}, "size_check_eV": -0.03}, {"atom": "Al197", "which": "bonded to the added H", "place": "1.6 Å into the amorphous Al₂O₃ from interface 1", "bonds_angstrom": {"H286": 1.758, "O159": 1.779, "O156": 1.833, "O211": 1.936, "O162": 1.958}, "iao_charge": 1.23, "Al 2p shift, eV": {"HSE06": -0.99, "r²SCAN": -0.97, "PBEsol": -0.94}, "parts_of_PBEsol's_shift_eV": {"initial_state": -0.63, "final_state": -0.31}, "change_eV": {"HSE06": -1.12, "r²SCAN": -1.12, "PBEsol": -1.04}, "parts_of_PBEsol's_change_eV": {"initial_state": -0.95, "final_state": -0.09}, "size_check_eV": 0.02}, {"atom": "O238", "which": "2.6 Å from the defect's centre", "place": "2.8 Å into the amorphous Al₂O₃ from interface 1", "bonds_angstrom": {"Al273": 1.803, "Al221": 1.85, "Al281": 1.866}, "bond_angles_degrees": [106, 112, 127], "iao_charge": -0.89, "O 1s shift, eV": {"HSE06": -1.57, "r²SCAN": -1.54, "PBEsol": -1.47}, "parts_of_PBEsol's_shift_eV": {"initial_state": -1.24, "final_state": -0.23}, "change_eV": {"HSE06": -1.38, "r²SCAN": -1.36, "PBEsol": -1.32}, "parts_of_PBEsol's_change_eV": {"initial_state": -1.43, "final_state": 0.11}, "size_check_eV": 0.01}], "near_atoms_angstrom": {"H286": [0.0, 0.0, 0.0], "Al197": [0.57, 1.2, -1.15], "Al281": [-0.89, 0.96, 1.2], "O211": [0.54, 2.09, 0.57], "O159": [-0.85, 0.66, -2.07], "O196": [-0.26, -0.66, 2.32], "O199": [-2.05, -1.58, 0.19], "O238": [-2.26, 1.36, 0.0], "O162": [1.92, 0.03, -1.95], "Al221": [-2.97, -0.16, -0.79], "Al185": [-1.91, -1.44, 1.95], "H158": [-0.09, -2.24, -2.17], "O204": [-2.46, 0.26, 2.25], "O215": [2.88, -1.68, 0.66], "Al175": [3.21, -1.01, -1.03], "O156": [1.12, 2.73, -2.01], "O242": [-1.25, 2.47, 2.27]}, "PBEsol's initial-state changes of the near atoms' lines, with no hole, eV": {"Al197 2p": -0.95, "Al281 2p": -0.63, "O211 1s": -0.72, "O159 1s": -1.18, "O196 1s": -0.82, "O199 1s": -0.51, "O238 1s": -1.43, "O162 1s": 1.37, "Al221 2p": -0.93, "Al185 2p": -0.64, "O204 1s": -0.8, "O215 1s": -0.08, "Al175 2p": 0.25, "O156 1s": -0.5, "O242 1s": -0.68}}], "agreement_of_the_functionals_on_the_changes": {"margin": 0.1, "all methods": {"on_each_atom's_sign": {"agree": 6, "disagree": 0}, "on_each_pair's_order": {"agree": 14, "disagree": 0, "too_close_to_tell": 1}}, "r²SCAN against HSE06": {"on_each_atom's_sign": {"agree": 6, "disagree": 0}, "on_each_pair's_order": {"agree": 14, "disagree": 0, "too_close_to_tell": 1}, "mean_difference": -0.00667, "mean_absolute_difference_as_percent_of_the_mean_size": 1.0, "mean_absolute_difference_in_changes_between_atoms_as_percent_of_their_mean_size": 1.0}, "PBEsol against HSE06": {"on_each_atom's_sign": {"agree": 6, "disagree": 0}, "on_each_pair's_order": {"agree": 14, "disagree": 0, "too_close_to_tell": 1}, "mean_difference": -0.03, "mean_absolute_difference_as_percent_of_the_mean_size": 5.7, "mean_absolute_difference_in_changes_between_atoms_as_percent_of_their_mean_size": 5.8}}, "median minutes for one hole on 32 CPUs, with each functional starting from the last one's orbitals": {"PBEsol": 2.9, "r²SCAN": 3.5, "HSE06": 17.5}, "run_times": ["single points of the ground state in VASP, in PBEsol, then r²SCAN, then HSE06, 3 runs (285 to 286 atoms): 1,320 to 1,684 s each on 32 vCPUs (AMD EPYC, Intel Xeon).", "single points with a core hole in VASP, in PBEsol, then r²SCAN, then HSE06, 15 runs (285 to 286 atoms): 1,135 to 1,774 s each on 32 vCPUs (AMD EPYC, Intel Xeon)."]}